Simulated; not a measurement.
{"formula": "Ag2SO4", "space_group": "Fddd", "property": "point defect", "of": {"defect": "Cl on O's site"}, "method": {"name": "r²SCAN supercell at one k-point, searched from several starting structures in PBEsol, corrected for its size, and set against HSE06's band edges", "program": "VASP 6.6.1, with our DFT code for the band edges and the permittivity, and pydefect 0.10.1 for the correction", "known_error": "Twenty donors' levels were 0.15 eV from measured ones on average, but the seven deeper than 0.1 eV were 0.4 off and the worst 1.4; formation energies were 0.5 eV off for Schottky and Frenkel pairs, nearly all in halides, and a like calculation of neutral oxygen vacancies was 0.8 eV off."}, "notes": ["Charges from +1 to −1 were calculated, in a supercell of 56 atoms whose images lie 10.0 Å apart. There, at one mean-value k-point, away from Γ, VASP relaxed eleven defect structures with PBEsol, and then, with r²SCAN, the best at each charge that the defect held. A relaxation stops, often at its first step in the second functional, once it is predicted to gain under 4 meV more in the first or 8 meV in the second, and that gain is counted. One that runs out of steps may have up to 50 meV left. The size correction (after Kumagai and Oba) uses a static permittivity of 6.1 to 15.6 by axis.", "Only the nearest neighbours are listed, so longer bonds may be left out.", "The remaining notes are on the crystal's structure and ground state.", "r²SCAN puts Cu's and Ag's filled d levels too high, so such a compound's gap is typically 0.8 to 1.5 eV too narrow, and can close."], "caution": "Some of these results are doubtful; see the notes after them.", "structure": {"origin_choice": 2, "cell": {"a": 5.573, "b": 10.963, "c": 12.541}, "sites": [["Ag", "16f", 0.125, 0.4263, 0.125], ["S", "8a", 0.125, 0.125, 0.125], ["O", "32h", 0.0267, 0.2955, 0.4436]], "relaxed_in": "r²SCAN", "starting_structure": "a measured one from the Crystallography Open Database"}, "values": {"stable_charges": null, "transition_levels": null, "formation_energy_with_fermi_level_at_valence_band_top_eV": null, "formation_energy_with_fermi_level_in_mid_gap_eV": null}, "ground_state": {"method": "r²SCAN", "program": "our DFT code", "energy_above_hull_meV_per_atom": 0, "magnetic_order": "none"}, "notes_on_the_results": {"notes": ["The band edges are HSE06's, by our DFT code, 3.0 eV apart. Aligned by the mean electrostatic potential, HSE06's valence-band top lies 0.88 eV below r²SCAN's, and its conduction-band bottom 0.49 eV above r²SCAN's, whose gap is 1.64 eV with the supercell's settings. Unless it is said below, a deep level stays put while those edges move, so its depth changes by that edge's shift.", "The defect's levels aren't settled, since at a charge of −1 the whole cell rearranged. Started from the same rearrangement, the perfect supercell gains nothing that matters in PBEsol, so the rearrangement is the defect's own, and reaches too far for this cell.", "The study goes on without counting those runs of the defect, so none of the numbers below is settled. That leaves no calculated state at a charge of −1, though one there may be stable. It may lie far lower, so any formation energy below may be far too high, and any charge beyond those that were calculated is a guess. As the Fermi level rises through the gap, the defect's charge goes from +1 to 0. (+1/0) lies 1.71 eV above the valence-band top and 1.29 eV below the conduction-band bottom. A missing state could only deepen the donor level.", "At a charge of +1, it has 1 S at 2.15 Å and 3 Ag at 2.52 to 2.72 Å, where O had 1 S at 1.49 Å and 3 Ag at 2.36 to 2.71 Å, and lies 0.4 Å off the site. At a charge of 0, with one unpaired electron and 85% of the atoms' spin on one S, one Cl and three O, it has 3 Ag at 2.43 to 2.51 Å and 1 S at 2.69 Å, where O had 1 S at 1.49 Å and 2 Ag at 2.36 to 2.49 Å, and lies 0.9 Å off the site.", "Formation energy, not settled: 2.21 eV with the Fermi level in mid-gap (0.71 eV at the valence-band top and 2.42 eV at the conduction-band bottom), under the conditions of growth that favour the defect most, with chemical potentials, counted from the elements at 0 K, of −1.20 eV for Cl and −1.31 eV for O, in equilibrium with Cl₂ gas at 1000 K and 1 bar, solid Ag₃SO₄ from our own calculations and solid Ag₂S₂O₇ from the Materials Project.", "At a charge of 0 the defect can capture a hole from the valence-band top, which frees 1.71 eV. Its luminescence isn't settled, since its levels aren't, so these numbers are only for information. The atoms then move, by 6.6 amu^½ Å in mass-weighted distance, and give 1.19 eV to phonons, so the emission peaks at 0.52 eV. Of that relaxation, 0.26 eV is the correction for the cell's size, mostly for the ions' polarisation beyond it. The motion and its forces are only those within the cell. By the forces that set off that motion, the phonons' mean energy is 20 meV, and so the Huang–Rhys factor is 59. That makes the band 0.37 eV wide at half its height in the cold, and 0.60 eV at 300 K. The two states' parabolas cross 0.06 eV up, which is the classical barrier to capture without light. Any error in HSE06's gap passes into these energies.", "At a charge of 0 and −1 at least one starting structure didn't settle, or rearranged the whole cell, and is left out.", "These further numbers aren't settled. A state at a charge of −1 isn't counted, since the whole cell rearranged. If it is counted, then by r²SCAN's own states, at +1, 0 and −1, (+1/−1) lies 1.43 eV below the conduction-band bottom.", "The remaining notes are on the crystal's structure and ground state.", "Its cell's b ends 7% longer than in the measured structure from which it began, which is beyond the usual error."]}, "run_times": {"this_property": ["Our DFT code, r²SCAN single point (14 atoms, 4×4×4 k-mesh): 10 s on 4 vCPUs (AMD EPYC).", "Our DFT code, HSE06 single point with band energies (14 atoms, 4×4×4 k-mesh, bands at 1 k-point): 40 s on 16 vCPUs (AMD EPYC).", "Our DFT code, r²SCAN single point with band energies (14 atoms, 162 k-points, bands at 4 k-points): 15 s on 4 vCPUs (AMD EPYC).", "Our DFT code, r²SCAN DFPT Γ-point phonons, permittivity and Born charges with their ground state (14 atoms, 96 k-points, further k-points of its own for the field's response): 38 s on 16 vCPUs (AMD EPYC).", "pydefect, finite-size charge corrections, 12 runs: 2 to 3 s each on 4 vCPUs (Intel Xeon), summing to 25 s.", "Its runs, timed or not, include those on the perfect crystal, and any on an element, but not those behind its hull of competing phases."]}}